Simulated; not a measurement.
{"formula": "Ca8MgN4", "space_group": "I4/m", "property": "magnetic ground state among collinear orders", "method": {"name": "r²SCAN", "program": "dft", "known_error": "On metals with no moment on V to Ni or in an f shell in our tests, it told rightly whether a magnet has a net moment or is an antiferromagnet in 4 of 7, gave moments to 7 of 18 that have no magnetic order, and made weak magnets' moments several times too large. Its competing phases and elements may have used any of our builds. Put on one zero, their energies agreed within 0.13 meV per atom in nine of ten, but about one magnetic run in fifty ended in another state."}, "notes": ["The moments are spins alone, and a site's is that within a sphere whose radius is about 0.4 of its atom's shortest bond.", "The polarisation is averaged over about 0.1 eV."], "caution": "Some of these results are doubtful; see the notes after them.", "values": {"magnetic_order": "ferromagnetic", "kind_of_order_is_decided_in_this_method": false, "net_moment_μB_per_formula_unit": 0.78, "magnetisation_T": 0.031, "site_moments_μB": {"N": 0.03}, "spin_polarisation_at_fermi_level_percent": 16, "list_of_orders": [{"order": "parallel spins", "energy_meV_per_magnetic_atom": 0}, {"order": "no moments", "energy_meV_per_magnetic_atom": 11.5}]}, "structure": {"cell": {"a": 12.674, "c": 3.598}, "sites": [["Ca", "8h", 0.0417, 0.3341, 0], ["Ca", "8h", 0.2995, 0.3447, 0], ["Mg", "2a", 0, 0, 0], ["N", "8h", 0.1547, 0.6676, 0]], "relaxed_in": "r²SCAN", "starting_structure": "a calculated one from the Alexandria database"}, "ground_state": {"method": "r²SCAN", "program": "dft", "energy_above_hull_meV_per_atom": 56}, "notes_on_the_results": {"notes": ["By their coarse meshes of k-points, the list's energies can be several meV off.", "The magnetic order is undecided, since no order with opposed spins was tried. The values are for parallel spins. DFT often gives a metal weak moments that the real one lacks, so this one's may not be real.", "This is the lowest state found from two collinear starts. The list's distances and energies, per magnetic atom, are from rougher runs with fewer k-points, on the structure relaxed from parallel spins. With the two compared states relaxed and with the full k-points, the best other state lies 11.5 meV per magnetic atom higher. Most of the moment lies outside the spheres of the atoms that count as magnetic, so these energies aren't couplings between those atoms' spins. The atoms that count as magnetic here are half of the Ca and all of the N."]}}